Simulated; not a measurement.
{"material": "amorphous Mo₅₇N₂₄Zn₁₉", "nominal_atomic_percent": {"Mo": 57.0, "N": 24.0, "Zn": 19.0}, "how_its_cells_were_made": "The learned potential PET-MAD-S 1.6 cooled 6 melts of about 100 atoms (starting temperature 3000 to 3500 K) at 65 to 77 K/ps, with its pressure corrected to DFT's, to 45% of their starting temperature, and then to 300 K in a few ps. VASP, in r²SCAN at one k-point, without spin, then relaxed each glass's atoms and volume at 0 K. Springs keep nitrogen atoms from pairing while a cell is hot, so a real melt might lose that nitrogen as gas. So fast a quench leaves more disorder than a real glass has, and the composition may really crystallise or unmix.", "cell": "Number 5 of 5. One cell's values scatter about the glass's.", "atoms_in_the_cell": {"Mo": 57, "N": 24, "Zn": 19}, "structure": {"method": "A learned potential's quench, relaxed in r²SCAN by VASP.", "cubic_cell_side_angstrom": 11.037, "positions_angstrom": {"Mo": [[3.2, 5.05, 0.8], [0.91, 1.43, 8.65], [0.26, 6.17, 1.41], [9.63, 0.25, 1.79], [9.61, 1.4, 10.04], [2.46, 10.07, 9.3], [7.36, 2.88, 11.0], [2.77, 1.96, 10.3], [7.77, 10.48, 8.96], [7.54, 3.05, 8.17], [2.45, 7.28, 5.28], [10.2, 4.14, 8.57], [5.66, 0.68, 10.34], [7.39, 8.05, 9.69], [0.46, 7.4, 3.7], [7.03, 4.63, 4.46], [8.72, 5.91, 7.69], [5.16, 2.84, 6.29], [4.33, 9.02, 0.06], [11.02, 2.77, 1.79], [5.8, 0.02, 6.57], [2.84, 9.93, 6.69], [3.76, 0.62, 4.87], [0.76, 0.26, 0.19], [2.17, 4.54, 8.24], [6.98, 10.18, 0.85], [9.99, 9.15, 10.86], [0.83, 0.53, 5.82], [3.52, 0.22, 1.52], [4.96, 8.72, 5.45], [3.02, 4.55, 5.71], [9.08, 8.34, 2.21], [5.8, 1.01, 2.7], [0.28, 5.41, 5.8], [4.54, 3.38, 3.58], [7.46, 10.35, 3.89], [7.39, 5.17, 9.9], [10.16, 4.51, 3.42], [7.05, 7.96, 6.63], [4.88, 5.99, 3.3], [0.67, 6.65, 8.16], [4.86, 3.93, 9.4], [1.49, 2.77, 4.34], [0.87, 4.25, 10.54], [7.53, 1.79, 5.2], [8.29, 2.71, 2.6], [5.0, 6.5, 9.85], [0.86, 9.16, 1.74], [4.81, 9.3, 2.83], [9.05, 6.58, 4.91], [1.97, 5.01, 3.11], [9.94, 1.48, 4.27], [7.87, 5.69, 2.35], [2.95, 7.31, 2.14], [1.69, 7.47, 10.42], [6.3, 7.48, 1.17], [5.78, 5.42, 7.24]], "N": [[5.46, 10.55, 4.42], [3.51, 7.03, 0.06], [8.04, 8.35, 0.52], [8.74, 10.73, 10.77], [2.89, 3.99, 10.05], [7.68, 0.47, 2.26], [2.06, 6.01, 6.78], [0.62, 2.22, 10.68], [3.42, 2.58, 5.11], [9.71, 6.52, 2.87], [1.21, 10.73, 7.69], [3.74, 10.98, 10.53], [3.04, 9.3, 1.61], [7.49, 1.55, 9.56], [6.65, 1.78, 6.98], [0.96, 9.36, 10.59], [6.57, 2.74, 3.67], [9.19, 2.24, 0.85], [6.66, 6.74, 8.41], [5.06, 4.81, 5.15], [7.44, 6.01, 6.03], [5.81, 10.94, 8.52], [3.96, 7.65, 4.0], [4.16, 4.21, 7.51]], "Zn": [[5.79, 4.87, 0.98], [5.1, 9.06, 8.33], [1.9, 9.67, 4.21], [9.4, 4.51, 0.48], [4.86, 2.65, 0.89], [9.89, 6.49, 10.1], [3.7, 1.28, 7.89], [8.72, 10.33, 6.2], [3.23, 7.59, 8.0], [0.06, 8.45, 6.14], [10.33, 10.47, 8.19], [0.68, 3.01, 6.69], [1.13, 0.57, 2.9], [9.22, 3.78, 5.89], [9.63, 1.62, 7.17], [2.59, 2.62, 1.96], [6.93, 7.77, 3.81], [10.29, 9.87, 4.07], [9.45, 8.33, 8.05]]}}, "density": {"method": "The volume that VASP's r²SCAN gave after the learned potential's quench.", "known_error": "Against 31 measured amorphous metals it was 3% high on average, and its root-mean-square error in a change was 9%.", "g_per_cm3": 8.7}, "resistivity": {"method": "Calculated by the Kubo–Greenwood formula, in r²SCAN without spin, by our plane-wave PAW DFT code, at 500 eV on a shifted 3×3×3 mesh. The formula's delta function is broadened to a half-width of 0.1 eV at 1/e of its height. The conductivity is averaged over the axes. The structure is VASP's relaxed one, with no thermal motion, so the temperature enters only by the Fermi function. Spin–orbit coupling, localisation beyond the cell, and a real sample's impurities, voids and surfaces are left out.", "known_error": "It narrowly missed our bar on 93 measured amorphous metals with under 40% of Mn, Fe and Co. It was about 10% low on average, and the root-mean-square error of the logarithm was 26% (32% among films), against 53% for one constant. By a split made afterwards, the 71 that are based on transition metals give 21% against 28%, with 83% of clearly different pairs in the right order, where our bar is 85%. All ten that measure over 300 µΩ cm came out at 0.4 to 0.7 of that. Only one of the 93 held nitrogen, and none was a boride or phosphide of an early transition metal.", "at_300_k_microohm_cm": 181.0, "at_other_broadenings_microohm_cm": {"0.05 eV": 212.0, "0.2 eV": 169.0, "0.4 eV": 166.0}, "notes_on_the_results": {"cautions": ["Among the checked alloys that were calculated at 100 to 200 µΩ cm, one constant did as well as this method (22%), so a small difference from another such alloy may not be real."]}}, "density_of_states": {"method": "Our sums over the same levels, in r²SCAN without spin, by our plane-wave PAW DFT code, each broadened by exp(−x²/s²) with s = 0.15 eV, and counting both spins.", "known_error": "It wasn't checked against measurements. A measured Sommerfeld coefficient is larger than the bare one, by the electrons' coupling to vibrations and spins.", "at_the_fermi_level_per_ev_and_atom": 0.52}, "run_times": ["r²SCAN ground state and Kubo–Greenwood sums in our DFT code (100 atoms): 223 s on 16 vCPUs (AMD EPYC)."]}